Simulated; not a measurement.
{"material": "amorphous SiO₂/largely crystalline HfO₂ with an oxide layer of 75% Ga and 25% Y", "family": "dipole layers between amorphous silica and largely crystalline hafnia", "design": {"dopant": "Ga", "codopant": "Y", "share": 25}, "added_cations_1e14_per_cm2": {"Ga": 5.44, "Y": 1.81}, "method": "Learned potentials made this structure. NEP89 quenched the two films, and PET-MAD relaxed them, and then, with every mass set to 25 u, melted the middle of the stack at 5000 K, held it at 3200 K for 4.5 ps, cooled it to 1400 K in 9 ps and then to 100 K, and relaxed it. r²SCAN at 500 eV (PAW, Γ point, dipole correction) then relaxed it for up to 12 steps, towards 0.12 eV/Å. Atoms tagged 0 stayed where the potentials put them, and those tagged 2 moved as one body. The undoped stacks' and crystalline oxides' values were calculated beforehand in the DFT code, with the same PAW files. A threshold shift is the vacuum step of a blank, which is the same stack with a layer of HfO₂, less this stack's.", "check_against_measurements": "This method missed its check: for six elements, differences between mean shifts were 0.32 V off, where 0.25 was allowed and predicting no change gives 0.44. That supports a large change's direction, and not its size. The other quantities are unchecked. No measured shift was compared for Ga. Measured with Y alone, in other stacks: −0.14 V for 0.1 nm of its oxide, and −0.22 V for 0.7 nm (Zheng et al., IEEE Transactions on Electron Devices, 2022).", "limits": "There is no silicon channel, gate metal or fixed charge, and the layer was put at the interface by hand. The potentials have no explicit long-range electrostatics. PET-MAD's energies favour large dipoles more than r²SCAN's do, so it probably exaggerates differences between layers. The slab's free faces can set its gap. The melt's height is fixed by an assumed volume for each oxide, which the added thickness mostly repeats.", "note": "This is one small glass. Its step scatters from glass to glass by 0.6 to 1.2 V, depending on the layer, so only the mean of many is a prediction. A state's shares are as the DFT code divides it among the atoms, and another division would give other shares.", "zero_of_the_shifts": "The blank only adds HfO₂ to HfO₂, which should shift nothing, yet its vacuum step lies 0.26 ± 0.05 V from that of the stack with no layer, for an unknown cause. So the zero of these shifts is unsure by about that much, and those from the blank were mostly more negative than the measured ones. This layer's mean shift is negative from the blank and positive from the stack with no layer, so the calculation doesn't show which way it moves a threshold.", "threshold_shift_of_all_cells_V": {"mean": -0.03, "standard_error": 0.063, "cells": 128, "mean_from_the_stack_with_no_layer": 0.234}, "r2SCAN": {"vacuum_step_hafnia_less_silica_eV": -1.344, "slab_gap_eV": 3.908, "highest_filled_state_shares": {"Si": 0.0, "O": 0.94, "Hf": 0.04, "Ga": 0.01, "Y": 0.01}, "lowest_empty_state_shares": {"Si": 0.04, "O": 0.53, "Hf": 0.08, "Ga": 0.33, "Y": 0.02}, "threshold_shift_V": 0.077, "largest_force_left_eV_per_angstrom": 0.078, "dopants": {"Ga": {"effective_coordination_number": 3.95, "oxygen_bond_angstrom": 1.859, "share_of_its_oxygens_on_Si": 0.32, "share_of_its_oxygens_on_Hf": 0.53}, "Y": {"effective_coordination_number": 6.06, "oxygen_bond_angstrom": 2.301, "share_of_its_oxygens_on_Si": 0.31, "share_of_its_oxygens_on_Hf": 0.46}}, "Si_O_Si_bridges": 44, "oxygens_on_one_Si": 8, "O_O_bonds": 0}, "structure_from_the_learned_potentials": {"cell_angstrom": [10.5, 10.5, 29.0], "elements": "Si O Si O O O O O O Si O O Si O O O Si O O O Si O O O Si O O O O O Si O Si Si Si Si Si Si O O O O O Si Si O O O Si O O Si O Si Si O O Si O Si O O O O Si O O O O O Si O O O O Hf O O O O Hf O O Hf O Hf Hf O O O O O Hf O Hf O Hf O Hf Hf Hf O Hf O Hf O Hf O Hf O O Hf O O Hf O Hf O O O O O O Hf Hf Hf Hf O O O O Hf O O O O O O O O O Hf O O O O Ga Ga O O O O O Ga Y O Ga O O O O Ga Y Ga", "tags": "11010110011110111000000011111010111100011100100100101001100110111001000112222112122212121111211211121212221122211211221112111221122222221111221211111111111111111111", "positions_angstrom": [[6.926, 2.534, 14.183], [0.349, 7.469, 15.856], [9.562, 9.841, 6.678], [0.289, 6.531, 11.949], [8.583, 8.67, 6.07], [0.418, 5.293, 9.968], [1.902, 4.321, 12.031], [3.155, 3.699, 8.233], [9.185, 4.072, 5.974], [3.268, 5.094, 11.671], [1.778, 0.041, 9.902], [2.338, 1.398, 12.107], [7.934, 8.292, 9.801], [2.905, 9.26, 7.966], [3.245, 8.604, 10.839], [6.118, 3.456, 10.304], [2.3, 9.074, 9.563], [1.441, 1.63, 7.669], [7.373, 2.01, 6.153], [2.531, 6.176, 7.683], [7.741, 3.559, 6.604], [5.068, 5.57, 7.963], [2.299, 7.861, 5.743], [6.284, 1.317, 8.424], [1.356, 1.272, 10.865], [1.367, 2.652, 9.951], [7.262, 9.961, 14.97], [6.096, 5.805, 11.693], [10.32, 0.942, 11.309], [8.574, 0.166, 7.695], [8.488, 0.086, 14.051], [7.752, 3.458, 8.26], [3.302, 8.078, 12.412], [7.028, 2.488, 9.352], [5.969, 4.198, 11.739], [8.799, 0.495, 11.054], [7.122, 0.737, 7.168], [2.515, 6.272, 6.066], [0.587, 4.054, 7.689], [7.946, 7.273, 16.245], [5.72, 1.471, 14.107], [3.512, 5.471, 10.115], [2.121, 0.061, 5.765], [1.067, 1.28, 6.1], [6.26, 7.388, 12.116], [4.037, 5.784, 5.589], [10.129, 0.573, 5.766], [1.085, 7.965, 9.653], [3.575, 5.255, 8.518], [0.416, 9.106, 7.19], [6.881, 3.485, 12.862], [7.108, 8.424, 6.769], [7.331, 7.534, 13.284], [5.492, 5.781, 6.403], [1.964, 9.177, 6.64], [6.656, 8.152, 10.768], [4.932, 8.153, 12.803], [1.657, 3.068, 8.405], [7.347, 8.009, 8.329], [0.459, 4.899, 11.568], [9.061, 7.162, 10.016], [6.373, 9.893, 6.61], [3.161, 6.459, 12.477], [4.385, 3.989, 12.185], [0.108, 6.884, 10.327], [0.985, 2.749, 5.391], [1.237, 5.369, 5.518], [8.027, 1.74, 10.365], [6.233, 7.219, 6.137], [6.572, 4.59, 6.076], [0.334, 4.105, 6.088], [8.67, 9.692, 10.102], [6.748, 3.324, 15.576], [2.406, 8.259, 21.789], [0.643, 3.326, 23.604], [4.155, 7.146, 22.075], [5.9, 5.739, 21.59], [0.637, 1.739, 19.966], [4.187, 1.617, 19.991], [7.659, 0.519, 23.54], [5.757, 0.49, 19.329], [4.151, 3.33, 23.602], [0.649, 0.517, 23.546], [4.149, 1.895, 22.077], [7.62, 1.33, 19.771], [0.655, 7.143, 22.082], [9.343, 5.452, 19.543], [7.647, 3.329, 23.6], [6.242, 9.099, 19.0], [8.435, 1.816, 14.317], [9.101, 9.324, 18.296], [3.779, 3.837, 15.176], [9.397, 4.478, 23.177], [1.868, 4.496, 17.515], [7.669, 7.896, 18.213], [2.393, 0.482, 21.592], [9.531, 0.42, 19.406], [5.435, 6.123, 15.261], [6.448, 7.729, 15.052], [2.397, 4.478, 23.177], [2.45, 0.608, 19.511], [5.899, 3.01, 21.782], [9.607, 5.89, 16.078], [4.147, 5.77, 23.543], [0.645, 1.892, 22.075], [4.161, 8.578, 23.604], [4.413, 8.102, 18.129], [0.705, 7.002, 19.884], [5.9, 4.48, 23.171], [7.654, 8.578, 23.602], [5.905, 8.262, 21.78], [0.658, 8.22, 17.953], [0.615, 4.398, 19.755], [9.398, 5.738, 21.596], [2.372, 5.671, 19.397], [3.801, 0.586, 15.415], [9.408, 9.731, 23.173], [9.408, 8.26, 21.788], [3.909, 4.479, 19.642], [2.1, 1.698, 17.854], [7.642, 4.326, 19.509], [0.66, 8.575, 23.609], [7.819, 6.916, 19.946], [5.703, 5.259, 19.441], [0.58, 3.065, 18.274], [7.65, 1.894, 22.071], [5.908, 9.728, 23.172], [5.719, 4.12, 17.739], [5.911, 6.72, 18.029], [5.902, 0.486, 21.59], [7.646, 5.771, 23.549], [7.655, 7.146, 22.076], [4.152, 0.519, 23.545], [2.396, 3.006, 21.792], [9.403, 0.485, 21.585], [2.391, 5.734, 21.594], [4.139, 7.002, 19.912], [0.911, 9.782, 19.228], [0.538, 4.676, 15.0], [3.847, 9.92, 18.731], [0.649, 5.767, 23.554], [2.406, 9.728, 23.177], [9.561, 1.713, 17.903], [9.397, 3.013, 21.783], [2.261, 8.74, 13.464], [1.384, 9.657, 16.418], [2.195, 0.78, 16.237], [2.06, 3.943, 15.754], [9.505, 4.313, 17.534], [8.11, 0.079, 12.465], [1.622, 2.192, 15.179], [9.918, 9.927, 14.317], [5.272, 8.874, 16.34], [5.596, 0.232, 15.791], [3.502, 2.062, 13.74], [8.52, 5.038, 14.693], [0.888, 8.885, 14.735], [6.129, 1.062, 17.42], [9.574, 6.795, 18.019], [2.51, 7.292, 17.923], [9.864, 3.901, 12.178], [5.306, 4.493, 15.992], [7.565, 2.884, 17.719], [9.69, 3.908, 13.947]]}, "structure_after_r2SCAN": {"cell_angstrom": [10.5, 10.5, 29.0], "elements": "Si O Si O O O O O O Si O O Si O O O Si O O O Si O O O Si O O O O O Si O Si Si Si Si Si Si O O O O O Si Si O O O Si O O Si O Si Si O O Si O Si O O O O Si O O O O O Si O O O O Hf O O O O Hf O O Hf O Hf Hf O O O O O Hf O Hf O Hf O Hf Hf Hf O Hf O Hf O Hf O Hf O O Hf O O Hf O Hf O O O O O O Hf Hf Hf Hf O O O O Hf O O O O O O O O O Hf O O O O Ga Ga O O O O O Ga Y O Ga O O O O Ga Y Ga", "tags": "11010110011110111000000011111010111100011100100100101001100110111001000112222112122212121111211211121212221122211211221112111221122222221111221211111111111111111111", "positions_angstrom": [[7.0, 2.735, 14.019], [0.452, 7.756, 15.685], [9.562, 9.841, 6.678], [0.305, 6.583, 11.97], [8.583, 8.67, 6.07], [0.458, 5.349, 9.986], [1.98, 4.422, 12.055], [3.155, 3.699, 8.233], [9.185, 4.072, 5.974], [3.316, 5.226, 11.656], [1.783, 0.077, 9.88], [2.4, 1.442, 12.058], [7.984, 8.37, 9.765], [2.905, 9.26, 7.966], [3.348, 8.69, 10.771], [6.09, 3.501, 10.232], [2.327, 9.12, 9.553], [1.441, 1.63, 7.669], [7.373, 2.01, 6.153], [2.531, 6.176, 7.683], [7.741, 3.559, 6.604], [5.068, 5.57, 7.963], [2.299, 7.861, 5.743], [6.284, 1.317, 8.424], [1.388, 1.312, 10.845], [1.383, 2.699, 9.952], [7.397, 10.204, 14.899], [6.143, 5.95, 11.526], [10.354, 1.014, 11.288], [8.574, 0.166, 7.695], [8.604, 0.315, 13.969], [7.752, 3.458, 8.26], [3.4, 8.213, 12.348], [7.015, 2.501, 9.334], [6.023, 4.344, 11.614], [8.846, 0.564, 11.005], [7.122, 0.737, 7.168], [2.515, 6.272, 6.066], [0.587, 4.054, 7.689], [8.027, 7.54, 16.023], [5.829, 1.641, 13.89], [3.514, 5.548, 10.093], [2.121, 0.061, 5.765], [1.067, 1.28, 6.1], [6.331, 7.511, 12.013], [4.037, 5.784, 5.589], [10.129, 0.573, 5.766], [1.124, 8.007, 9.694], [3.575, 5.255, 8.518], [0.416, 9.106, 7.19], [6.995, 3.691, 12.712], [7.108, 8.424, 6.769], [7.441, 7.648, 13.142], [5.492, 5.781, 6.403], [1.964, 9.177, 6.64], [6.678, 8.338, 10.698], [5.028, 8.281, 12.745], [1.657, 3.068, 8.405], [7.347, 8.009, 8.329], [0.512, 4.957, 11.588], [9.084, 7.221, 10.026], [6.373, 9.893, 6.61], [3.23, 6.598, 12.445], [4.464, 4.14, 12.133], [0.128, 6.932, 10.35], [0.985, 2.749, 5.391], [1.237, 5.369, 5.518], [8.042, 1.792, 10.333], [6.233, 7.219, 6.137], [6.572, 4.59, 6.076], [0.334, 4.105, 6.088], [8.758, 9.752, 10.062], [6.747, 3.509, 15.4], [2.531, 8.652, 21.547], [0.768, 3.719, 23.362], [4.28, 7.538, 21.834], [6.025, 6.132, 21.348], [0.758, 2.124, 19.731], [4.309, 1.992, 19.752], [7.784, 0.912, 23.299], [5.874, 0.836, 19.108], [4.276, 3.723, 23.36], [0.774, 0.91, 23.305], [4.273, 2.288, 21.835], [7.745, 1.707, 19.52], [0.78, 7.536, 21.84], [9.438, 5.8, 19.325], [7.772, 3.721, 23.358], [6.363, 9.452, 18.766], [8.539, 2.063, 14.19], [9.226, 9.669, 18.076], [3.864, 4.102, 14.972], [9.522, 4.871, 22.935], [1.978, 4.855, 17.287], [7.783, 8.25, 17.97], [2.518, 0.875, 21.35], [9.665, 0.782, 19.16], [5.49, 6.383, 15.06], [6.494, 7.984, 14.862], [2.522, 4.87, 22.935], [2.579, 0.986, 19.274], [6.024, 3.403, 21.54], [9.688, 6.184, 15.884], [4.272, 6.162, 23.301], [0.77, 2.285, 21.833], [4.286, 8.971, 23.362], [4.51, 8.459, 17.914], [0.818, 7.394, 19.652], [6.025, 4.872, 22.929], [7.779, 8.971, 23.36], [6.03, 8.655, 21.538], [0.748, 8.564, 17.77], [0.736, 4.78, 19.54], [9.523, 6.131, 21.354], [2.485, 6.035, 19.166], [3.879, 0.913, 15.274], [9.533, 10.124, 22.931], [9.533, 8.653, 21.546], [4.024, 4.861, 19.41], [2.218, 2.075, 17.623], [7.743, 4.687, 19.309], [0.784, 8.968, 23.367], [7.927, 7.288, 19.708], [5.82, 5.641, 19.212], [0.697, 3.439, 18.061], [7.775, 2.287, 21.829], [6.032, 10.12, 22.93], [5.843, 4.468, 17.541], [6.016, 7.082, 17.788], [6.027, 0.878, 21.348], [7.771, 6.164, 23.307], [7.78, 7.538, 21.834], [4.276, 0.912, 23.303], [2.521, 3.399, 21.55], [9.528, 0.878, 21.344], [2.516, 6.127, 21.352], [4.269, 7.377, 19.69], [1.027, 10.165, 19.004], [0.608, 4.968, 14.826], [3.969, 10.283, 18.518], [0.774, 6.16, 23.312], [2.531, 10.121, 22.935], [9.703, 2.058, 17.657], [9.522, 3.406, 21.542], [2.377, 8.927, 13.362], [1.498, 9.972, 16.248], [2.248, 1.118, 16.038], [2.156, 4.271, 15.527], [9.6, 4.656, 17.375], [8.148, 0.2, 12.416], [1.664, 2.514, 14.964], [10.062, 10.223, 14.2], [5.321, 9.181, 16.107], [5.679, 0.525, 15.608], [3.582, 2.298, 13.563], [8.58, 5.137, 14.644], [1.01, 9.153, 14.597], [6.243, 1.38, 17.207], [9.669, 7.132, 17.803], [2.621, 7.643, 17.715], [9.954, 3.922, 12.178], [5.381, 4.756, 15.794], [7.673, 3.219, 17.527], [9.751, 3.966, 13.948]]}, "run_times": ["melt and quench of 2 cells with the learned potential PET-MAD, 64 runs (164 atoms): 2,656 to 9,174 s each on 4 vCPUs (AMD EPYC, Intel Xeon).", "r²SCAN relaxation, 128 runs (164 atoms): 116 to 869 s each on 16 vCPUs (AMD EPYC, Intel Xeon).", "HSE06 single point, 4 runs (164 atoms): 796 to 1,583 s each on 16 vCPUs (Intel Xeon)."]}